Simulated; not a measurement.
{"series": "A molecule breaks one of a surface atom's bonds (the proton's relay: none; the surface: β-Si₃N₄(0001) with 6.0 Si–H and 6.0 NH per nm²; the site: 1; the bond: to *N (a back bond); the atom's end groups: H; the atom's bonds to the solid: 3)", "what_changes": "the etchant", "about": "These values are gathered from the members' own records, and the series may have further members that aren't given here. A pair of members is compared in the methods that have both. The methods disagree on it if two put it in opposite orders, each by more than any stated margin, and it's otherwise too close to tell if one is within that margin. Signs are counted likewise. A percentage is null where the mean size is within the margin. Agreement between methods doesn't show that they're right.", "quantities": [{"quantity": "the barrier from the lowest earlier minimum on the surface to the saddle, in eV", "methods_and_checks": ["Plane-wave PAW DFT on slabs in VASP 6.6.1, with no zero-point terms. A learned potential proposed the structures, r²SCAN+rVV10 converged them, and any other method is a single point on those. Where 17 saddles from the same search were set against experiments, mostly for small molecules on silicon and metals, r²SCAN+rVV10's energy from the gas was off by 0.38 eV on average (70% of their mean size), and too low in 16. Against seven measured activation energies of eliminations from silanes, halodisilanes and germanes in the gas, r²SCAN+rVV10 with zero-point terms was off by 0.18 eV on average (8%), and missed our mark on the changes between like reactions (0.28 eV off, or about 100% of their mean size). On those molecules ωB97M-V (7%) and CCSD(T) (5%) met our marks. The highest step of one atom's removal didn't predict the measured activation energies of eight whole etches of Si and SiO₂, and missed our mark. Three of those, all by halogens or their atoms, had a stage for which no path to a stable product was found, and the other five were off by 0.8 eV on average (about 80%). These checks, and any counts of repeated searches, are from calculations in our DFT code, another code. The quickest 26 of 28 steps that were searched afresh in both codes had the same sort of outcome, though in one a search found only a part of the path. Their r²SCAN+rVV10 barriers and other energies differed by a mean 0.018 eV (under 2%), and by at most 0.05 eV but for two reaction energies (0.13 and 0.28 eV), whose searches probably found different products. The other 2 weren't compared. RPBE has no dispersion term, so can put a state that dispersion binds, as it does a large adsorbed molecule, far too high. The methods' agreement is therefore also counted without it. A value “on a cluster” is a hybrid's on the slab, corrected to the named method on a cluster that is cut from it, and so isn't independent of that hybrid's."], "members": [{"member": "HCl", "note": "Its own record lists a doubt. In its adsorbed complex a proton is shared or has passed to a base.", "r²SCAN+rVV10": 1.41, "HSE06-D3(BJ)": 1.42, "rev-vdW-DF2": 1.4, "RPBE": 1.36, "ωB97M-V on a cluster": 1.33}, {"member": "HF", "note": "Its own record lists a doubt.", "r²SCAN+rVV10": 0.94, "CCSD(T) on a cluster": 1.03, "HSE06-D3(BJ)": 0.99, "rev-vdW-DF2": 0.9, "RPBE": 0.91, "ωB97M-V on a cluster": 0.96}, {"member": "H₂O", "note": "Its own record lists a doubt.", "r²SCAN+rVV10": 1.46, "CCSD(T) on a cluster": 1.58, "HSE06-D3(BJ)": 1.49, "rev-vdW-DF2": 1.36, "RPBE": 1.39, "ωB97M-V on a cluster": 1.53}], "agreement": {"margin": 0.03, "all methods but RPBE and ωB97M-V on a cluster and CCSD(T) on a cluster": {"on_each_member's_sign": {"agree": 3, "disagree": 0}, "on_each_pair's_order": {"agree": 2, "disagree": 1}}, "all methods": {"on_each_member's_sign": {"agree": 3, "disagree": 0}, "on_each_pair's_order": {"agree": 2, "disagree": 1}}, "HSE06-D3(BJ) against r²SCAN+rVV10": {"on_each_member's_sign": {"agree": 3, "disagree": 0}, "on_each_pair's_order": {"agree": 3, "disagree": 0}, "mean_difference": 0.03, "mean_absolute_difference_as_percent_of_the_mean_size": 2.4, "mean_absolute_difference_in_changes_between_members_as_percent_of_their_mean_size": 7.7}, "rev-vdW-DF2 against r²SCAN+rVV10": {"on_each_member's_sign": {"agree": 3, "disagree": 0}, "on_each_pair's_order": {"agree": 2, "disagree": 1}, "mean_difference": -0.05, "mean_absolute_difference_as_percent_of_the_mean_size": 3.9, "mean_absolute_difference_in_changes_between_members_as_percent_of_their_mean_size": 17.3}, "RPBE against r²SCAN+rVV10": {"on_each_member's_sign": {"agree": 3, "disagree": 0}, "on_each_pair's_order": {"agree": 2, "disagree": 0, "too_close_to_tell": 1}, "mean_difference": -0.05, "mean_absolute_difference_as_percent_of_the_mean_size": 3.9, "mean_absolute_difference_in_changes_between_members_as_percent_of_their_mean_size": 7.7}, "ωB97M-V on a cluster against r²SCAN+rVV10": {"on_each_member's_sign": {"agree": 3, "disagree": 0}, "on_each_pair's_order": {"agree": 3, "disagree": 0}, "mean_difference": 0.00333, "mean_absolute_difference_as_percent_of_the_mean_size": 4.5, "mean_absolute_difference_in_changes_between_members_as_percent_of_their_mean_size": 28.8}, "CCSD(T) on a cluster against r²SCAN+rVV10": {"on_each_member's_sign": {"agree": 2, "disagree": 0}, "on_each_pair's_order": {"agree": 1, "disagree": 0}, "mean_difference": 0.105, "mean_absolute_difference_as_percent_of_the_mean_size": 8.8, "mean_absolute_difference_in_changes_between_members_as_percent_of_their_mean_size": 5.8}}}, {"quantity": "the largest rise on the whole way from the reactants to the products, any desorption included, in eV", "methods_and_checks": ["Plane-wave PAW DFT on slabs in VASP 6.6.1, with no zero-point terms. A learned potential proposed the structures, r²SCAN+rVV10 converged them, and any other method is a single point on those. Where 17 saddles from the same search were set against experiments, mostly for small molecules on silicon and metals, r²SCAN+rVV10's energy from the gas was off by 0.38 eV on average (70% of their mean size), and too low in 16. Against seven measured activation energies of eliminations from silanes, halodisilanes and germanes in the gas, r²SCAN+rVV10 with zero-point terms was off by 0.18 eV on average (8%), and missed our mark on the changes between like reactions (0.28 eV off, or about 100% of their mean size). On those molecules ωB97M-V (7%) and CCSD(T) (5%) met our marks. The highest step of one atom's removal didn't predict the measured activation energies of eight whole etches of Si and SiO₂, and missed our mark. Three of those, all by halogens or their atoms, had a stage for which no path to a stable product was found, and the other five were off by 0.8 eV on average (about 80%). These checks, and any counts of repeated searches, are from calculations in our DFT code, another code. The quickest 26 of 28 steps that were searched afresh in both codes had the same sort of outcome, though in one a search found only a part of the path. Their r²SCAN+rVV10 barriers and other energies differed by a mean 0.018 eV (under 2%), and by at most 0.05 eV but for two reaction energies (0.13 and 0.28 eV), whose searches probably found different products. The other 2 weren't compared. RPBE has no dispersion term, so can put a state that dispersion binds, as it does a large adsorbed molecule, far too high. The methods' agreement is therefore also counted without it. A value “on a cluster” is a hybrid's on the slab, corrected to the named method on a cluster that is cut from it, and so isn't independent of that hybrid's."], "members": [{"member": "HCl", "note": "Its own record lists a doubt. In its adsorbed complex a proton is shared or has passed to a base.", "r²SCAN+rVV10": 1.41, "HSE06-D3(BJ)": 1.42, "rev-vdW-DF2": 1.4, "RPBE": 1.45, "ωB97M-V on a cluster": 1.33}, {"member": "HF", "note": "Its own record lists a doubt.", "r²SCAN+rVV10": 0.94, "CCSD(T) on a cluster": 1.03, "HSE06-D3(BJ)": 0.99, "rev-vdW-DF2": 0.9, "RPBE": 0.91, "ωB97M-V on a cluster": 0.96}, {"member": "H₂O", "note": "Its own record lists a doubt.", "r²SCAN+rVV10": 1.46, "CCSD(T) on a cluster": 1.58, "HSE06-D3(BJ)": 1.49, "rev-vdW-DF2": 1.36, "RPBE": 1.43, "ωB97M-V on a cluster": 1.53}], "agreement": {"margin": 0.03, "all methods but RPBE and ωB97M-V on a cluster and CCSD(T) on a cluster": {"on_each_member's_sign": {"agree": 3, "disagree": 0}, "on_each_pair's_order": {"agree": 2, "disagree": 1}}, "all methods": {"on_each_member's_sign": {"agree": 3, "disagree": 0}, "on_each_pair's_order": {"agree": 2, "disagree": 1}}, "HSE06-D3(BJ) against r²SCAN+rVV10": {"on_each_member's_sign": {"agree": 3, "disagree": 0}, "on_each_pair's_order": {"agree": 3, "disagree": 0}, "mean_difference": 0.03, "mean_absolute_difference_as_percent_of_the_mean_size": 2.4, "mean_absolute_difference_in_changes_between_members_as_percent_of_their_mean_size": 7.7}, "rev-vdW-DF2 against r²SCAN+rVV10": {"on_each_member's_sign": {"agree": 3, "disagree": 0}, "on_each_pair's_order": {"agree": 2, "disagree": 1}, "mean_difference": -0.05, "mean_absolute_difference_as_percent_of_the_mean_size": 3.9, "mean_absolute_difference_in_changes_between_members_as_percent_of_their_mean_size": 17.3}, "RPBE against r²SCAN+rVV10": {"on_each_member's_sign": {"agree": 3, "disagree": 0}, "on_each_pair's_order": {"agree": 2, "disagree": 0, "too_close_to_tell": 1}, "mean_difference": -0.00667, "mean_absolute_difference_as_percent_of_the_mean_size": 2.6, "mean_absolute_difference_in_changes_between_members_as_percent_of_their_mean_size": 13.5}, "ωB97M-V on a cluster against r²SCAN+rVV10": {"on_each_member's_sign": {"agree": 3, "disagree": 0}, "on_each_pair's_order": {"agree": 3, "disagree": 0}, "mean_difference": 0.00333, "mean_absolute_difference_as_percent_of_the_mean_size": 4.5, "mean_absolute_difference_in_changes_between_members_as_percent_of_their_mean_size": 28.8}, "CCSD(T) on a cluster against r²SCAN+rVV10": {"on_each_member's_sign": {"agree": 2, "disagree": 0}, "on_each_pair's_order": {"agree": 1, "disagree": 0}, "mean_difference": 0.105, "mean_absolute_difference_as_percent_of_the_mean_size": 8.8, "mean_absolute_difference_in_changes_between_members_as_percent_of_their_mean_size": 5.8}}}, {"quantity": "the saddle's energy from the gas, in eV", "methods_and_checks": ["Plane-wave PAW DFT on slabs in VASP 6.6.1, with no zero-point terms. A learned potential proposed the structures, r²SCAN+rVV10 converged them, and any other method is a single point on those. Where 17 saddles from the same search were set against experiments, mostly for small molecules on silicon and metals, r²SCAN+rVV10's energy from the gas was off by 0.38 eV on average (70% of their mean size), and too low in 16. Against seven measured activation energies of eliminations from silanes, halodisilanes and germanes in the gas, r²SCAN+rVV10 with zero-point terms was off by 0.18 eV on average (8%), and missed our mark on the changes between like reactions (0.28 eV off, or about 100% of their mean size). On those molecules ωB97M-V (7%) and CCSD(T) (5%) met our marks. The highest step of one atom's removal didn't predict the measured activation energies of eight whole etches of Si and SiO₂, and missed our mark. Three of those, all by halogens or their atoms, had a stage for which no path to a stable product was found, and the other five were off by 0.8 eV on average (about 80%). These checks, and any counts of repeated searches, are from calculations in our DFT code, another code. The quickest 26 of 28 steps that were searched afresh in both codes had the same sort of outcome, though in one a search found only a part of the path. Their r²SCAN+rVV10 barriers and other energies differed by a mean 0.018 eV (under 2%), and by at most 0.05 eV but for two reaction energies (0.13 and 0.28 eV), whose searches probably found different products. The other 2 weren't compared. RPBE has no dispersion term, so can put a state that dispersion binds, as it does a large adsorbed molecule, far too high. The methods' agreement is therefore also counted without it. A value “on a cluster” is a hybrid's on the slab, corrected to the named method on a cluster that is cut from it, and so isn't independent of that hybrid's."], "members": [{"member": "HCl", "note": "Its own record lists a doubt. In its adsorbed complex a proton is shared or has passed to a base.", "r²SCAN+rVV10": 0.92, "HSE06-D3(BJ)": 0.88, "rev-vdW-DF2": 0.9, "RPBE": 1.45, "ωB97M-V on a cluster": 0.91}, {"member": "HF", "note": "Its own record lists a doubt.", "r²SCAN+rVV10": 0.42, "CCSD(T) on a cluster": 0.61, "HSE06-D3(BJ)": 0.53, "rev-vdW-DF2": 0.43, "RPBE": 0.78, "ωB97M-V on a cluster": 0.51}, {"member": "H₂O", "note": "Its own record lists a doubt.", "r²SCAN+rVV10": 1.04, "CCSD(T) on a cluster": 1.22, "HSE06-D3(BJ)": 1.11, "rev-vdW-DF2": 0.99, "RPBE": 1.43, "ωB97M-V on a cluster": 1.16}], "agreement": {"margin": 0.03, "all methods but RPBE and ωB97M-V on a cluster and CCSD(T) on a cluster": {"on_each_member's_sign": {"agree": 3, "disagree": 0}, "on_each_pair's_order": {"agree": 3, "disagree": 0}}, "all methods": {"on_each_member's_sign": {"agree": 3, "disagree": 0}, "on_each_pair's_order": {"agree": 2, "disagree": 0, "too_close_to_tell": 1}}, "HSE06-D3(BJ) against r²SCAN+rVV10": {"on_each_member's_sign": {"agree": 3, "disagree": 0}, "on_each_pair's_order": {"agree": 3, "disagree": 0}, "mean_difference": 0.0467, "mean_absolute_difference_as_percent_of_the_mean_size": 9.2, "mean_absolute_difference_in_changes_between_members_as_percent_of_their_mean_size": 24.2}, "rev-vdW-DF2 against r²SCAN+rVV10": {"on_each_member's_sign": {"agree": 3, "disagree": 0}, "on_each_pair's_order": {"agree": 3, "disagree": 0}, "mean_difference": -0.02, "mean_absolute_difference_as_percent_of_the_mean_size": 3.4, "mean_absolute_difference_in_changes_between_members_as_percent_of_their_mean_size": 9.7}, "RPBE against r²SCAN+rVV10": {"on_each_member's_sign": {"agree": 3, "disagree": 0}, "on_each_pair's_order": {"agree": 2, "disagree": 0, "too_close_to_tell": 1}, "mean_difference": 0.427, "mean_absolute_difference_as_percent_of_the_mean_size": 53.8, "mean_absolute_difference_in_changes_between_members_as_percent_of_their_mean_size": 27.4}, "ωB97M-V on a cluster against r²SCAN+rVV10": {"on_each_member's_sign": {"agree": 3, "disagree": 0}, "on_each_pair's_order": {"agree": 3, "disagree": 0}, "mean_difference": 0.0667, "mean_absolute_difference_as_percent_of_the_mean_size": 9.2, "mean_absolute_difference_in_changes_between_members_as_percent_of_their_mean_size": 21.0}, "CCSD(T) on a cluster against r²SCAN+rVV10": {"on_each_member's_sign": {"agree": 2, "disagree": 0}, "on_each_pair's_order": {"agree": 1, "disagree": 0}, "mean_difference": 0.185, "mean_absolute_difference_as_percent_of_the_mean_size": 25.3, "mean_absolute_difference_in_changes_between_members_as_percent_of_their_mean_size": 1.6}}}, {"quantity": "the adsorption energy, in eV", "methods_and_checks": ["Plane-wave PAW DFT on slabs in VASP 6.6.1, with no zero-point terms. A learned potential proposed the structures, r²SCAN+rVV10 converged them, and any other method is a single point on those. Where 17 saddles from the same search were set against experiments, mostly for small molecules on silicon and metals, r²SCAN+rVV10's energy from the gas was off by 0.38 eV on average (70% of their mean size), and too low in 16. Against seven measured activation energies of eliminations from silanes, halodisilanes and germanes in the gas, r²SCAN+rVV10 with zero-point terms was off by 0.18 eV on average (8%), and missed our mark on the changes between like reactions (0.28 eV off, or about 100% of their mean size). On those molecules ωB97M-V (7%) and CCSD(T) (5%) met our marks. The highest step of one atom's removal didn't predict the measured activation energies of eight whole etches of Si and SiO₂, and missed our mark. Three of those, all by halogens or their atoms, had a stage for which no path to a stable product was found, and the other five were off by 0.8 eV on average (about 80%). These checks, and any counts of repeated searches, are from calculations in our DFT code, another code. The quickest 26 of 28 steps that were searched afresh in both codes had the same sort of outcome, though in one a search found only a part of the path. Their r²SCAN+rVV10 barriers and other energies differed by a mean 0.018 eV (under 2%), and by at most 0.05 eV but for two reaction energies (0.13 and 0.28 eV), whose searches probably found different products. The other 2 weren't compared. RPBE has no dispersion term, so can put a state that dispersion binds, as it does a large adsorbed molecule, far too high. The methods' agreement is therefore also counted without it. A value “on a cluster” is a hybrid's on the slab, corrected to the named method on a cluster that is cut from it, and so isn't independent of that hybrid's."], "members": [{"member": "HCl", "note": "Its own record lists a doubt. In its adsorbed complex a proton is shared or has passed to a base.", "r²SCAN+rVV10": -0.49, "HSE06-D3(BJ)": -0.54, "rev-vdW-DF2": -0.49, "RPBE": 0.08, "ωB97M-V on a cluster": -0.42}, {"member": "HF", "note": "Its own record lists a doubt.", "r²SCAN+rVV10": -0.52, "CCSD(T) on a cluster": -0.42, "HSE06-D3(BJ)": -0.46, "rev-vdW-DF2": -0.48, "RPBE": -0.13, "ωB97M-V on a cluster": -0.45}, {"member": "H₂O", "note": "Its own record lists a doubt.", "r²SCAN+rVV10": -0.42, "CCSD(T) on a cluster": -0.35, "HSE06-D3(BJ)": -0.38, "rev-vdW-DF2": -0.37, "RPBE": 0.04, "ωB97M-V on a cluster": -0.37}], "agreement": {"margin": 0.03, "all methods but RPBE and ωB97M-V on a cluster and CCSD(T) on a cluster": {"on_each_member's_sign": {"agree": 3, "disagree": 0}, "on_each_pair's_order": {"agree": 2, "disagree": 0, "too_close_to_tell": 1}}, "all methods": {"on_each_member's_sign": {"agree": 1, "disagree": 2}, "on_each_pair's_order": {"agree": 1, "disagree": 2}}, "HSE06-D3(BJ) against r²SCAN+rVV10": {"on_each_member's_sign": {"agree": 3, "disagree": 0}, "on_each_pair's_order": {"agree": 2, "disagree": 0, "too_close_to_tell": 1}, "mean_difference": 0.0167, "mean_absolute_difference_as_percent_of_the_mean_size": 10.5, "mean_absolute_difference_in_changes_between_members_as_percent_of_their_mean_size": 110.0}, "rev-vdW-DF2 against r²SCAN+rVV10": {"on_each_member's_sign": {"agree": 3, "disagree": 0}, "on_each_pair's_order": {"agree": 2, "disagree": 0, "too_close_to_tell": 1}, "mean_difference": 0.03, "mean_absolute_difference_as_percent_of_the_mean_size": 6.3, "mean_absolute_difference_in_changes_between_members_as_percent_of_their_mean_size": 50.0}, "RPBE against r²SCAN+rVV10": {"on_each_member's_sign": {"agree": 1, "disagree": 2}, "on_each_pair's_order": {"agree": 1, "disagree": 1, "too_close_to_tell": 1}, "mean_difference": 0.473, "mean_absolute_difference_as_percent_of_the_mean_size": 99.3, "mean_absolute_difference_in_changes_between_members_as_percent_of_their_mean_size": 180.0}, "ωB97M-V on a cluster against r²SCAN+rVV10": {"on_each_member's_sign": {"agree": 3, "disagree": 0}, "on_each_pair's_order": {"agree": 2, "disagree": 0, "too_close_to_tell": 1}, "mean_difference": 0.0633, "mean_absolute_difference_as_percent_of_the_mean_size": 13.3, "mean_absolute_difference_in_changes_between_members_as_percent_of_their_mean_size": 20.0}, "CCSD(T) on a cluster against r²SCAN+rVV10": {"on_each_member's_sign": {"agree": 2, "disagree": 0}, "on_each_pair's_order": {"agree": 1, "disagree": 0}, "mean_difference": 0.085, "mean_absolute_difference_as_percent_of_the_mean_size": 18.1, "mean_absolute_difference_in_changes_between_members_as_percent_of_their_mean_size": 30.0}}}, {"quantity": "the reaction energy, in eV", "methods_and_checks": ["Plane-wave PAW DFT on slabs in VASP 6.6.1, with no zero-point terms. A learned potential proposed the structures, r²SCAN+rVV10 converged them, and any other method is a single point on those. Where 17 saddles from the same search were set against experiments, mostly for small molecules on silicon and metals, r²SCAN+rVV10's energy from the gas was off by 0.38 eV on average (70% of their mean size), and too low in 16. Against seven measured activation energies of eliminations from silanes, halodisilanes and germanes in the gas, r²SCAN+rVV10 with zero-point terms was off by 0.18 eV on average (8%), and missed our mark on the changes between like reactions (0.28 eV off, or about 100% of their mean size). On those molecules ωB97M-V (7%) and CCSD(T) (5%) met our marks. The highest step of one atom's removal didn't predict the measured activation energies of eight whole etches of Si and SiO₂, and missed our mark. Three of those, all by halogens or their atoms, had a stage for which no path to a stable product was found, and the other five were off by 0.8 eV on average (about 80%). These checks, and any counts of repeated searches, are from calculations in our DFT code, another code. The quickest 26 of 28 steps that were searched afresh in both codes had the same sort of outcome, though in one a search found only a part of the path. Their r²SCAN+rVV10 barriers and other energies differed by a mean 0.018 eV (under 2%), and by at most 0.05 eV but for two reaction energies (0.13 and 0.28 eV), whose searches probably found different products. The other 2 weren't compared. RPBE has no dispersion term, so can put a state that dispersion binds, as it does a large adsorbed molecule, far too high. The methods' agreement is therefore also counted without it. A value “on a cluster” is a hybrid's on the slab, corrected to the named method on a cluster that is cut from it, and so isn't independent of that hybrid's."], "members": [{"member": "HCl", "note": "Its own record lists a doubt. In its adsorbed complex a proton is shared or has passed to a base. It's to the lowest product found, which is at another bond or site than the path. The path's own is +0.82 eV in r²SCAN+rVV10.", "r²SCAN+rVV10": 0.02, "HSE06-D3(BJ)": 0.02, "rev-vdW-DF2": 0.06, "RPBE": 0.35}, {"member": "HF", "note": "Its own record lists a doubt. It's to the lowest product found, which is at another bond or site than the path. The path's own is -0.09 eV in r²SCAN+rVV10.", "r²SCAN+rVV10": -0.52, "HSE06-D3(BJ)": -0.34, "rev-vdW-DF2": -0.39, "RPBE": -0.14}, {"member": "H₂O", "note": "Its own record lists a doubt. It's to the lowest product found, which is at another bond or site than the path. The path's own is +0.56 eV in r²SCAN+rVV10.", "r²SCAN+rVV10": -0.19, "HSE06-D3(BJ)": -0.06, "rev-vdW-DF2": -0.1, "RPBE": 0.27}], "agreement": {"margin": 0.03, "all methods but RPBE": {"on_each_member's_sign": {"agree": 2, "disagree": 0, "too_close_to_tell": 1}, "on_each_pair's_order": {"agree": 3, "disagree": 0}}, "all methods": {"on_each_member's_sign": {"agree": 1, "disagree": 1, "too_close_to_tell": 1}, "on_each_pair's_order": {"agree": 3, "disagree": 0}}, "HSE06-D3(BJ) against r²SCAN+rVV10": {"on_each_member's_sign": {"agree": 2, "disagree": 0, "too_close_to_tell": 1}, "on_each_pair's_order": {"agree": 3, "disagree": 0}, "mean_difference": 0.103, "mean_absolute_difference_as_percent_of_the_mean_size": 42.5, "mean_absolute_difference_in_changes_between_members_as_percent_of_their_mean_size": 33.3}, "rev-vdW-DF2 against r²SCAN+rVV10": {"on_each_member's_sign": {"agree": 2, "disagree": 0, "too_close_to_tell": 1}, "on_each_pair's_order": {"agree": 3, "disagree": 0}, "mean_difference": 0.0867, "mean_absolute_difference_as_percent_of_the_mean_size": 35.6, "mean_absolute_difference_in_changes_between_members_as_percent_of_their_mean_size": 16.7}, "RPBE against r²SCAN+rVV10": {"on_each_member's_sign": {"agree": 1, "disagree": 1, "too_close_to_tell": 1}, "on_each_pair's_order": {"agree": 3, "disagree": 0}, "mean_difference": 0.39, "mean_absolute_difference_as_percent_of_the_mean_size": 160.3, "mean_absolute_difference_in_changes_between_members_as_percent_of_their_mean_size": 24.1}}}]}